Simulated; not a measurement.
{"material": "P4₂/mnm IrO₂(110) on Cmcm TaB(010)", "family": "joints between two conductors", "design": {"substrate": "TaB", "film": "IrO2", "fit": 1}, "method": "One abrupt interface between two stoichiometric slabs in vacuum, at 0 K, with the film strained to the substrate. Indices are on the axes of each space group's standard setting. Each crystal was relaxed beforehand in r²SCAN+rVV10 in VASP. The learned potential PET-MAD ranked its faces and endings, and with D3 chose the arrangement, and but for magnetic metals and some other magnets set the film's thinning and inner displacements and each slab's far face, which DFT holds as they are. r²SCAN+rVV10 in our DFT code (PAW, 480 eV, dipole correction) relaxed up to 6 Å on each side of the interface, and the same atoms of each slab alone, for up to three pairs of endings. The values are those of the pair with the highest work of separation less the cost of its two cuts, which is the potential's less what the bare slabs gain in DFT.", "check_against_measurements": {"summary": "The works were compared with published values for 30 pairs. The 6 pairs of solid elements, whose values rest on estimated surface energies, were 0.27 J/m² off (root mean square), but the 24 of a metal on a carbide, nitride or boride, mostly measured as liquid drops and then raised by 28% (the median by which the solid metals' calculated surface energies exceed their liquids' measured surface tensions), were 1.3 J/m² too high on average, and their differences hardly beat predicting none (1.15 against 1.26 J/m²). The work functions of 41 faces, nearly all of elements, were 0.31 eV off, and 0.11 eV too low on average. Works between other compounds, and the distance, are unchecked. About a fifth of the library was added after this comparison: most of its magnets, ordered alloys and semimetals, every crystal of over 24 atoms, and those with Pr, Nd or a noble gas.", "properties": {"work of separation": {"bar": "missed, with an error in a change of 1.18 J/m², against a bar of 0.45 and 1.44 for predicting no change", "least_change_taken_as_resolved": "1.45 J/m²"}, "contact potential": {"bar": "missed, with an error in a change of 0.41 eV, against a bar of 0.30 and 0.82 for predicting no change", "least_change_taken_as_resolved": "0.45 eV"}}}, "warnings": ["Nothing tests how far the two crystals would react in time, or whether this interface could be grown. Other faces, endings or oxygen contents can give very different values."], "substrate": {"formula": "TaB", "space_group": "Cmcm", "lattice_lengths_A": [3.273, 8.664, 3.15], "face": "(010)", "cells_in_the_ending": 1, "outer_planes_before_relaxing": "Ta, B at 0.7 Å, B at 1.8 Å, Ta at 2.5 Å", "on_the_relaxed_bare_face": "each element's outermost atom lies at a depth of 0.0 Å for Ta and 0.7 Å for B", "bare_work_function_eV": 4.38}, "film": {"formula": "IrO2", "space_group": "P4_2/mnm", "lattice_lengths_A": [4.47, 4.47, 3.159], "face": "(110)", "cells_in_the_ending": 1, "outer_planes_before_relaxing": "O, Ir₂O₂ at 1.2 Å, O at 2.4 Å", "on_the_relaxed_bare_face": "each element's outermost atom lies at a depth of 0.0 Å for O and 1.2 Å for Ir", "note": "The lattice lengths are the unstrained crystal's, and the bare levels the strained film's.", "bare_work_function_eV": 6.07}, "fit": "1 cell of IrO₂(110) on 2 of TaB(010), with [001] along [001], in 20.6 Å² and 48 atoms; the film is strained by +3.5% and −0.3% in the plane and +0.1% along its normal", "values": {"work_of_separation_J_per_m2": 5.78, "shortest_distance_across_A": 2.15, "contact_potential_eV": 1.69}, "standard_errors": {}, "definitions": {"work_of_separation_J_per_m2": "The energy to part the interface into two relaxed slabs, with the film still strained.", "shortest_distance_across_A": "The shortest distance between an atom of the substrate and one of the film.", "contact_potential_eV": "The film's work function less the substrate's, on the bare faces that join."}, "search": ["the learned potential PET-MAD, with D3's dispersion, relaxed 32 placings of 2 pairs of endings, and has a work of separation of 5.18 J/m² for this one", "TaB ends, before relaxing and in one cell of its face, in Ta, B at 0.7 Å, B at 1.8 Å, Ta at 2.5 Å", "IrO₂ ends, before relaxing and in one cell of its face, in O, Ir₂O₂ at 1.2 Å, O at 2.4 Å"], "other_endings": ["in the same DFT with TaB ending in B, Ta at 0.7 Å, Ta at 2.5 Å, which ranks 2.00 J/m² behind: contact potential +1.14 eV and work of separation 3.69 J/m², with a bare work function of 4.93 eV for TaB and O–B nearest across (its joined cell's furthest atom, of O, moved 0.41 Å)"], "bonding": "shortest distance across 2.15 Å (O–Ta, the film's atom first); contacts within 1.17 times their covalent radii and 0.7 Å of both atoms' shortest: O–Ta 19.4 per nm² at 2.15–2.29 Å, Ir–Ta 9.7 per nm² at 2.70 Å", "structure": {"cell_A": [[3.15, 0.0, 0.0], [0.0, 6.546, 0.0], [0.0, 0.0, 38.4]], "symbols": "Ta B B Ta Ta B B Ta Ta B B Ta Ta B B Ta Ta B B Ta Ta B B Ta O Ir Ir O O O O Ir Ir O O O O Ir Ir O O O O Ir Ir O O O", "substrate_atoms": 24, "positions_from_the_learned_potential_A": [[0.79, 6.55, 7.03], [2.36, 1.63, 7.78], [0.79, 1.63, 8.76], [2.36, 3.27, 9.52], [0.79, 1.64, 11.33], [2.36, 3.27, 12.05], [0.79, 0.0, 13.1], [2.36, 1.64, 13.83], [0.79, 6.54, 15.65], [2.36, 1.64, 16.4], [0.79, 1.64, 17.29], [2.42, 3.33, 18.27], [0.79, 3.27, 7.03], [2.36, 4.91, 7.78], [0.79, 4.91, 8.76], [2.36, 6.54, 9.52], [0.79, 4.91, 11.33], [2.36, 6.55, 12.05], [0.79, 3.27, 13.1], [2.37, 4.91, 13.82], [0.79, 3.28, 15.65], [2.38, 4.91, 16.39], [0.82, 4.91, 17.35], [2.42, 6.5, 18.27], [1.94, 4.93, 31.37], [1.94, 1.65, 30.14], [0.36, 4.92, 30.23], [0.36, 2.91, 30.27], [0.36, 0.4, 30.27], [1.93, 4.92, 28.97], [1.94, 1.63, 28.23], [1.94, 4.91, 27.03], [0.36, 1.64, 27.03], [0.36, 6.18, 27.03], [0.36, 3.64, 27.03], [1.94, 1.64, 25.8], [1.94, 4.92, 25.06], [1.95, 1.64, 23.87], [0.36, 4.92, 23.82], [0.37, 2.91, 23.85], [0.37, 0.38, 23.85], [1.93, 4.91, 22.58], [1.98, 1.64, 21.96], [1.9, 4.91, 20.41], [0.41, 1.64, 20.76], [0.32, 6.19, 20.32], [0.32, 3.63, 20.32], [2.01, 1.64, 19.49]], "relaxed_positions_A": [[0.79, 6.55, 7.03], [2.36, 1.63, 7.78], [0.79, 1.63, 8.76], [2.36, 3.27, 9.52], [0.79, 1.64, 11.33], [2.36, 3.27, 12.05], [0.79, 0.0, 13.1], [2.36, 1.64, 13.83], [0.78, 6.54, 15.65], [2.36, 1.64, 16.43], [0.79, 1.64, 17.33], [2.42, 3.33, 18.29], [0.79, 3.27, 7.03], [2.36, 4.91, 7.78], [0.79, 4.91, 8.76], [2.36, 6.54, 9.52], [0.79, 4.91, 11.33], [2.36, 6.55, 12.05], [0.79, 3.27, 13.1], [2.37, 4.91, 13.83], [0.78, 3.28, 15.65], [2.37, 4.91, 16.43], [0.82, 4.91, 17.39], [2.42, 6.49, 18.29], [1.92, 4.92, 31.38], [1.92, 1.65, 30.14], [0.35, 4.92, 30.23], [0.35, 2.9, 30.28], [0.35, 0.39, 30.27], [1.92, 4.92, 28.98], [1.92, 1.63, 28.23], [1.92, 4.91, 27.03], [0.35, 1.64, 27.03], [0.35, 6.17, 27.03], [0.35, 3.64, 27.04], [1.92, 1.64, 25.81], [1.92, 4.91, 25.07], [1.95, 1.64, 23.89], [0.35, 4.91, 23.84], [0.37, 2.9, 23.87], [0.37, 0.37, 23.87], [1.91, 4.91, 22.61], [1.99, 1.64, 21.99], [1.95, 4.91, 20.43], [0.42, 1.64, 20.8], [0.35, 6.2, 20.29], [0.36, 3.62, 20.29], [2.02, 1.64, 19.55]], "largest_force_eV_per_A": 0.02}, "run_times": ["structure search with the learned potential PET-MAD and D3 (48 atoms): 146 s on 16 vCPUs (AMD EPYC).", "r²SCAN+rVV10 relaxation of a slab in our DFT code, 5 runs (24 to 48 atoms): 52 to 216 s each on 16 vCPUs (Intel Xeon).", "r²SCAN+rVV10 single point of a slab in our DFT code, 5 runs (24 to 48 atoms): 32 to 137 s each on 16 vCPUs (Intel Xeon)."]}